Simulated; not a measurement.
{"formula": "Sr2Ag3RuO6", "space_group": "C2/m", "property": "orbital make-up of the electronic states", "method": {"name": "r²SCAN, with Löwdin's projections of the states", "program": "our DFT code", "known_error": "In our tests on 61 crystals, our DFT code and VASP agreed within 0.05 eV on a centre and 1 point on a share nine times in ten, but another choice of orbitals often changes a share by 10 to 60% of itself, and typically moves a centre by 0.1 eV, or by 0.3 for an early metal's d and 0.7 for a metal's p."}, "notes": ["Our DFT code projects the states on free atoms' orbitals, made orthogonal by Löwdin's method, and our own script averages over energy, so counts and shares are approximate.", "A shell's centre is the mean energy of the middle 80% of its filled states, over all its element's atoms, and its marks are the means around their 10% and 90% points. Its count includes its share of the bonds, so a formally empty shell has one too.", "What a shell has below the lowest energy that is counted, as in the 2s bands of N, O and F, is left out, so its count can be short.", "Energies are from the valence-band top, and states are counted down to −12 eV. A shell may have gaps between its marks, so its centre is a mean and needn't be a level. Weight in a distant band can pull a mark far out, and the centre too.", "The shares of the highest filled and the lowest empty state are means over any states that are degenerate with them. Those within 0.3 eV can differ, since a flatter band nearby can outweigh that state.", "The rest of the states lies in shells that aren't named, such as most elements' outer s, or in no orbital, as between the atoms. Most metals' empty p shells aren't projected on, so their neighbours' counts and shares take in part of that weight.", "The empty d shell of Sr is projected on for the shares, and not for the counts.", "The d shell of Sr is wide enough to take in part of the neighbours' states, so its weight in the filled states can be too high.", "The remaining notes are on the crystal's structure and ground state.", "r²SCAN can choose the wrong magnetic order, or give one to a crystal that really has none."], "caution": "The crystal's structure or ground state is in some doubt; see the notes after the results.", "structure": {"cell": {"a": 6.035, "b": 10.613, "c": 6.568, "beta": 108.94}, "sites": [["Ag", "2a", 0, 0, 0], ["Ag", "4g", 0, 0.3655, 0], ["Sr", "4h", 0, 0.1672, 0.5], ["Ru", "2d", 0, 0.5, 0.5], ["O", "4i", 0.1653, 0, 0.3272], ["O", "8j", 0.0733, 0.3646, 0.3275]], "relaxed_in": "r²SCAN", "starting_structure": "a calculated one from the Alexandria database"}, "values": {"filled_shells": {"Ag 4d": {"electrons_per_atom": 9.7, "centre_eV": -3.13, "lower_mark_eV": -4.6, "upper_mark_eV": -1.4}, "Ru 4d": {"electrons_per_atom": 5.5, "centre_eV": -4.27, "lower_mark_eV": -6.3, "upper_mark_eV": -0.6}, "O 2p": {"electrons_per_atom": 5.1, "centre_eV": -2.98, "lower_mark_eV": -5.7, "upper_mark_eV": -0.9}}, "shares_within_0.3_eV_of_the_valence_band_top_percent": {"O 2p": 47, "Ru 4d": 24, "Ag 4d": 18, "Sr 4d": 3, "the rest": 8}, "shares_within_0.3_eV_of_the_conduction_band_bottom_percent": {"Ru 4d": 62, "O 2p": 22, "Sr 4d": 2, "Ag 4d": 2, "the rest": 13}, "shares_of_the_highest_filled_state_percent": {"O 2p": 49, "Ag 4d": 21, "Ru 4d": 20, "Sr 4d": 2, "the rest": 8}, "shares_of_the_lowest_empty_state_percent": {"Ru 4d": 64, "O 2p": 18, "Sr 4d": 4, "Ag 4d": 3, "the rest": 11}}, "ground_state": {"method": "r²SCAN", "program": "our DFT code", "energy_above_hull_meV_per_atom": 38, "magnetic_order": "antiferromagnetic"}, "notes_on_the_results": {"notes": ["The remaining notes are on the crystal's structure and ground state.", "Without a U, the gap in r²SCAN of a compound with moments on an open d shell can be several times too narrow.", "The ground state leaves out spin–orbit coupling, which is strong on Ru, and can change or remove the moments, and with them the order and any gap."]}, "run_times": {"this_property": ["Our DFT code, r²SCAN single point with density of states, 2 runs (24 atoms, 108 k-points, 605-point k-mesh for the density of states, spin-polarised): 2.7 to 3.0 min each on 16 vCPUs (AMD EPYC).", "Of these, the runs added for the analysis of the shells (methods run: r²SCAN) used 48 vCPU-minutes.", "Of these, the runs added for the analysis of the band edges (methods run: r²SCAN) used 43 vCPU-minutes.", "A calculation may also rest on runs that weren't added for it."]}}